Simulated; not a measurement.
{"formula": "SrMgRh", "space_group": "P4/nmm", "property": "orbital make-up of the electronic states", "method": {"name": "r²SCAN, with Löwdin's projections of the states", "program": "our DFT code", "known_error": "In our tests on 61 crystals, our DFT code and VASP agreed within 0.05 eV on a centre and 1 point on a share nine times in ten, but another choice of orbitals often changes a share by 10 to 60% of itself, and typically moves a centre by 0.1 eV, or by 0.3 for an early metal's d and 0.7 for a metal's p."}, "notes": ["Our DFT code projects the states on free atoms' orbitals, made orthogonal by Löwdin's method, and our own script averages over energy, so counts and shares are approximate.", "A shell's centre is the mean energy of the middle 80% of its filled states, over all its element's atoms, and its marks are the means around their 10% and 90% points. Its count includes its share of the bonds, so a formally empty shell has one too.", "Energies are from the Fermi level, and states are counted down to −12 eV. A shell may have gaps between its marks, so its centre is a mean and needn't be a level. Weight in a distant band can pull a mark far out, and the centre too.", "Densities of states are of both spins, and are converged to about 5%, except beside narrow peaks and in dips. Those at the Fermi level are averaged over about 0.1 eV, so beside a steep edge they take in its tail.", "The empty d shell of Sr is projected on for the shares, and not for the counts.", "The d shell of Sr is wide enough to take in part of the neighbours' states, so its weight at the Fermi level can be too high."], "caution": "Some of these results are doubtful; see the notes after them.", "values": {"filled_shells": {"Rh 4d": {"electrons_per_atom": 9.1, "centre_eV": -1.54, "lower_mark_eV": -2.3, "upper_mark_eV": -1.0}}, "states_at_the_fermi_level_per_eV_per_atom": 0.6, "mean_states_per_eV_per_atom_in_ranges_from_the_fermi_level": {"−1.5 to 0 eV": 1.35, "−0.3 to 0 eV": 0.59, "0 to 0.3 eV": 0.42, "0 to 1.5 eV": 0.46}, "shares_at_the_fermi_level_percent": {"Sr 4d": 34, "Rh 4d": 26, "the rest": 40}, "states_at_the_fermi_level_per_eV_per_atom_of_its_element": {"Sr 4d": 0.6, "Rh 4d": 0.47}}, "structure": {"origin_choice": 2, "cell": {"a": 4.268, "c": 7.885}, "sites": [["Sr", "2c", 0.25, 0.25, 0.3409], ["Mg", "2a", 0.75, 0.25, 0], ["Rh", "2c", 0.25, 0.25, 0.789]], "relaxed_in": "r²SCAN", "starting_structure": "a calculated one from the Alexandria database"}, "ground_state": {"method": "r²SCAN", "program": "our DFT code", "energy_above_hull_meV_per_atom": 30, "magnetic_order": "none"}, "notes_on_the_results": {"notes": ["Within 1.5 eV of the Fermi level the density of states, per eV and atom and averaged over about 0.1 eV, is highest (4.58) at −1.25 eV. It stays above half of that from −1.58 to −1.12 eV, which reaches beyond those 1.5 eV. Within 1.5 eV of the Fermi level it is lowest (0.25) at −0.60 eV.", "The rest of the states lies in shells that aren't named, such as most elements' outer s, or in no orbital, as between the atoms. At the Fermi level it is so large that the named shells are a poor description. Most metals' empty p shells aren't projected on, so their neighbours' counts and shares take in part of that weight."]}, "run_times": {"this_property": ["Our DFT code, r²SCAN single point with density of states, 2 runs (6 atoms, 320 k-points, 2,025-point k-mesh for the density of states): 27 to 37 s each on 4 vCPUs (AMD EPYC).", "Of these, the runs added for the analysis of the shells (methods run: r²SCAN) used 2.5 vCPU-minutes.", "Of these, the runs added for the analysis of the Fermi level (methods run: r²SCAN) used 1.8 vCPU-minutes.", "A calculation may also rest on runs that weren't added for it."]}}